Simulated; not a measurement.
{"formula": "CsZn2NpCl8", "space_group": "R-3", "property": "band gap", "method": {"name": "HSE06, without phonons or spin–orbit coupling", "program": "dft", "known_error": "We have no test on such magnets, and in our tests on four magnetic dioxides of actinides HSE06 missed the measured gap by 0.3 eV on average."}, "notes": ["The least direct gap is taken within one spin.", "Spin–orbit coupling, which is left out, splits a partly filled f shell, and may change this gap markedly.", "Coordinates of k are in the reciprocal axes of the conventional cell.", "The remaining notes are on the crystal's structure and ground state.", "A partly filled 5f shell has several states in r²SCAN, and a calculation can end in one that is up to 0.1 eV per atom above the lowest, with another gap and another ranking of the magnetic orders.", "The ground state's moments on neptunium are the spins alone, without the orbital moments that spin–orbit coupling brings. The real moments on neptunium, and their order, may be quite different, or they may vanish.", "r²SCAN puts the filled 5f levels of neptunium too high and the empty ones too low, so the real gap may be much wider than r²SCAN's, as it was by 1.5 to 2 eV in our tests of three dioxides.", "r²SCAN+rVV10 can choose the wrong magnetic order, or give one to a crystal that really has none."], "caution": "The crystal's structure or ground state is in some doubt; see the notes after the results.", "structure": {"cell": {"a": 6.405, "c": 28.137}, "sites": [["Cs", "3a", 0, 0, 0], ["Zn", "6c", 0, 0, 0.2557], ["Np", "3b", 0, 0, 0.5], ["Cl", "6c", 0, 0, 0.3332], ["Cl", "18f", 0.0167, 0.3398, 0.7756]], "relaxed_in": "r²SCAN+rVV10", "starting_structure": "a calculated one from the Alexandria database"}, "values": {"band_gap_eV": 3.88, "gap_type": "indirect, but nearly direct", "valence_top_at": "Γ", "conduction_bottom_at": "zone-boundary point k = (0.5, 0, 0.5)", "least_direct_gap_eV": 3.89, "least_direct_gap_at": "Γ", "band_gap_with_spin_orbit_eV": null}, "ground_state": {"method": "r²SCAN+rVV10", "program": "dft", "energy_above_hull_meV_per_atom": 51, "band_gap_eV": 1.94, "band_gap_with_spin_orbit_eV": 1.89, "magnetic_order": "ferromagnetic", "kind_of_order_is_decided_in_this_method": false}, "notes_on_the_results": {"notes": ["Both edges belong to the majority spin.", "HSE06 with spin–orbit coupling isn't set up here for magnets. The change that the coupling makes in r²SCAN+rVV10 would leave a gap of 3.83 eV, but what it does to this partly filled shell there needn't hold in HSE06.", "The remaining notes are on the crystal's structure and ground state.", "The crystal's relaxation moved far from the starting structure.", "The magnetic order is undecided, since the lowest states are too close to rank with confidence."]}, "run_times": {"this_property": ["HSE06 single point with band energies, 2 runs (12 atoms, 25 k-points, bands at 6 k-points, spin-polarised): 4.1 to 7.0 min each on 16 vCPUs (Intel Xeon).", "PBEsol+U single point, 2 runs (12 atoms, 16 k-points, spin-polarised): 9 to 86 s each on 4 vCPUs (Intel Xeon).", "PBEsol+U search for the lowest filling of the orbitals (12 atoms, 16 k-points, spin-polarised, light settings): 2.4 min on 4 vCPUs (Intel Xeon).", "Together these used 3.2 vCPU-hours."]}}